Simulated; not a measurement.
{"formula": "AgTe", "space_group": "Pnma", "property": "band gap under pressure", "method": {"name": "r²SCAN+rVV10, from cells of slightly less and more volume with the shape and atoms relaxed, at 0 K", "program": "dft", "known_error": "In our tests of r²SCAN on nine mostly stiff crystals without moments, the gap's dE/d ln V was on average 1.0 eV from the measured one and its dE/dP 7 meV per GPa, though a soft crystal's error per GPa can be many times that."}, "notes": ["The slopes leave out spin–orbit coupling, which can change them.", "The remaining notes are on the crystal's structure and ground state.", "r²SCAN+rVV10 puts Cu's and Ag's filled d levels too high, so such a compound's gap is typically 0.6 to 1.1 eV too narrow, and can close."], "caution": "Some of these results are doubtful; see the notes after them.", "values": {"gap_slope_with_pressure_meV_per_GPa": -19.0, "gap_slope_with_log_volume_eV": 0.7, "least_direct_gap_slope_with_log_volume_eV": -0.36, "hydrostatic_bulk_modulus_GPa": 37.1}, "structure": {"cell": {"a": 19.889, "b": 8.942, "c": 4.656}, "sites": [["Ag", "4c", 0.0579, 0.25, 0.2106], ["Ag", "4c", 0.3457, 0.25, 0.2152], ["Ag", "8d", 0.0688, 0.0039, 0.6088], ["Te", "4c", 0.2402, 0.25, 0.8106], ["Te", "4c", 0.4747, 0.25, 0.7989], ["Te", "8d", 0.1586, 0.0227, 0.069]], "relaxed_in": "r²SCAN+rVV10", "starting_structure": "a measured one from the Crystallography Open Database"}, "ground_state": {"method": "r²SCAN+rVV10", "program": "dft", "energy_above_hull_meV_per_atom": 8, "band_gap_eV": 0.54, "band_gap_with_spin_orbit_eV": 0.49, "magnetic_order": "none"}, "notes_on_the_results": {"notes": ["With 2% less and more volume (steps of 0.02 in ln V), and the shape and atoms relaxed, the pressure changes by +0.76 and −0.72 GPa, which is a bulk modulus of 37.1 GPa. Each 1% of volume changes a by 0.15%, b by 0.15% and c by 0.70%.", "The r²SCAN+rVV10 gap changes by −16 meV when squeezed and by +12 meV when stretched, so dE/d ln V is 0.70 eV and dE/dP is −19.0 meV per GPa.", "The least direct gap changes by +6 meV when squeezed and by −8 meV when stretched, so its dE/d ln V is −0.36 eV and its dE/dP is 9.6 meV per GPa.", "Its elastic constants didn't settle whether the structure is mechanically stable, and these results are for it with its symmetry kept.", "A slope of under 1 eV in the volume is within the method's error, so even its sign is unsure.", "The remaining notes are on the crystal's structure and ground state.", "Learned potentials relaxed some other structures of this formula and put them higher, and DFT didn't calculate them, so one may still be lower."]}, "run_times": {"this_property": ["r²SCAN+rVV10 relaxation in a fixed cell, 8 runs (32 atoms, 48 k-points): from 38 s to 2.1 min (both of those: 5 steps) on 16 vCPUs, summing to 9.6 min.", "r²SCAN+rVV10 single point with band energies, 3 runs (32 atoms, 30 k-points): from 22 s (bands at 25 k-points) to 81 s (bands at 37 k-points) on 16 vCPUs, summing to 2.1 min.", "Together these used 3.1 vCPU-hours."]}}